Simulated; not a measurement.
{"formula": "Mg2NF", "space_group": "I4_1/amd", "property": "effective masses", "method": {"name": "r²SCAN without spin–orbit coupling or phonons, as the bare bands' conductivity masses, averaged over each edge's carriers at 300 K", "program": "The DFT code and BoltzTraP2 26.3.1", "known_error": "In our tests against HSE06 with spin–orbit coupling, r²SCAN's mean masses were 8% off for the electrons of 12 semiconductors and 13% off for the holes of nine, which were mostly too light."}, "notes": ["A carrier's mass is the harmonic mean over directions.", "The distance to the next band is the least at one k-point, among the states within 0.1 eV of the edge.", "Coordinates of k are in the reciprocal axes of the conventional cell.", "The remaining notes are on the crystal's structure and ground state.", "The gap in r²SCAN is typically 20 to 30% too narrow, by our tests."], "values": {"electron_mass_mₑ": 0.32, "electron_masses_by_direction_mₑ": {"in the ab plane": 0.32, "along c": 0.31}, "electron_density_of_states_mass_mₑ": 0.31, "effective_density_of_conduction_states_at_300_K_per_cm3": 4.4e+18, "conduction_bottom_at": "Γ", "distance_to_the_next_conduction_band_eV": 4.32, "hole_mass_mₑ": 1.8, "hole_masses_by_direction_mₑ": {"in the ab plane": 5.1, "along c": 0.79}, "hole_density_of_states_mass_mₑ": 5.9, "effective_density_of_valence_states_at_300_K_per_cm3": 3.6e+20, "valence_top_at": "near k = (0.19, 0.19, 0)", "distance_to_the_next_valence_band_eV": 0.5}, "structure": {"origin_choice": 2, "cell": {"a": 4.173, "c": 10.052}, "sites": [["Mg", "8e", 0, 0.25, 0.0874], ["N", "4a", 0, 0.75, 0.125], ["F", "4b", 0, 0.25, 0.375]], "relaxed_in": "r²SCAN", "starting_structure": "a calculated one from the Materials Project"}, "ground_state": {"method": "r²SCAN", "program": "dft", "energy_above_hull_meV_per_atom": 4, "magnetic_order": "none"}, "run_times": {"this_property": ["r²SCAN single point with band energies, 7 runs (8 atoms, 128 k-points): from 2 s (bands at 65 k-points) to 13 s (bands at 238 k-points) on 4 vCPUs, summing to 44 s.", "BoltzTraP2, band interpolation and Boltzmann transport (8 atoms, 3 bands, 522 irreducible k-points): 23 s on 4 vCPUs (Intel Xeon).", "Together these used 4.5 vCPU-minutes."]}}